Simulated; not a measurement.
{"formula": "Sc6Cu5Ge", "space_group": "Immm", "property": "electric field gradients and quadrupole couplings", "method": {"name": "r²SCAN", "program": "dft", "known_error": "In our tests on 74 crystals, 83 quadrupole couplings of various elements lay typically 10% from the measured ones, and within 25% four times in five, though small ones can be far off."}, "notes": ["The gradients are for atoms at rest. Vzz is the tensor's principal value of largest size. A coupling is the size of eQVzz/h, for the isotope's tabulated quadrupole moment Q (Stone, IAEA, INDC(NDS)-0833, 2021). A site's number counts its element's sites in the structure's order."], "caution": "Some of these results are doubtful; see the notes after them.", "structure": {"cell": {"a": 4.588, "b": 6.514, "c": 13.85}, "sites": [["Sc", "4g", 0, 0.2453, 0], ["Sc", "8l", 0, 0.2526, 0.3315], ["Cu", "2b", 0, 0.5, 0.5], ["Cu", "4i", 0, 0, 0.1657], ["Cu", "4j", 0.5, 0, 0.3282], ["Ge", "2c", 0.5, 0.5, 0]], "relaxed_in": "r²SCAN", "starting_structure": "a calculated one from the Alexandria database"}, "values": {"sites": {"Sc1": {"Vzz_1e21_V_per_m2": 0.38, "asymmetry": 0.01, "isotope": "45Sc", "quadrupole_coupling_size_MHz": 2.02, "highest_NQR_line_MHz": 0.434}, "Sc2": {"Vzz_1e21_V_per_m2": 0.47, "asymmetry": 0.18, "isotope": "45Sc", "quadrupole_coupling_size_MHz": 2.49, "highest_NQR_line_MHz": 0.532}, "Cu1": {"Vzz_1e21_V_per_m2": 2.07, "asymmetry": 0.2, "Vzz_axis": "along b", "isotope": "63Cu", "quadrupole_coupling_size_MHz": 11.0, "highest_NQR_line_MHz": 5.55}, "Cu2": {"Vzz_1e21_V_per_m2": -0.37, "asymmetry": 0.34, "Vzz_axis": "along c", "isotope": "63Cu", "quadrupole_coupling_size_MHz": 1.98, "highest_NQR_line_MHz": 1.01}, "Cu3": {"Vzz_1e21_V_per_m2": -0.98, "asymmetry": 0.89, "Vzz_axis": "along b", "isotope": "63Cu", "quadrupole_coupling_size_MHz": 5.21, "highest_NQR_line_MHz": 2.93}, "Ge": {"Vzz_1e21_V_per_m2": 0.97, "asymmetry": 0.34, "isotope": "73Ge", "quadrupole_coupling_size_MHz": 4.59, "highest_NQR_line_MHz": 0.758}}}, "ground_state": {"method": "r²SCAN", "program": "dft", "energy_above_hull_meV_per_atom": 37, "magnetic_order": "none"}, "notes_on_the_results": {"notes": ["At Cu2, a coarser mesh of k-points changes the gradient by 7%.", "By Löwdin's projections, Cu1's d orbitals hold 9.70 electrons, and dxy + dx²−y² − (dxz + dyz)/2 − dz² is −0.02, with z along the axis of Vzz; Cu2's d orbitals hold 9.67 electrons, and dxy + dx²−y² − (dxz + dyz)/2 − dz² is 0.00, with z along the axis of Vzz; Cu3's d orbitals hold 9.70 electrons, and dxy + dx²−y² − (dxz + dyz)/2 − dz² is +0.01, with z along the axis of Vzz. These counts move charge from anions to cations, so they compare only between sites with like neighbours, and to about 0.03 electron. A positive imbalance makes Vzz more positive, but uneven p orbitals, which aren't counted, often outweigh it.", "At Sc1, Sc2 and Ge, a coarser mesh of k-points may change the gradient by up to a quarter, or by 0.04 × 10²¹ V/m² where it is small.", "Where the asymmetry is near 1, Vzz's sign and axis say little."]}, "run_times": {"this_property": ["r²SCAN single point with electric field gradients, 2 runs (12 atoms): 18 s (480 k-points) and 25 s (960 k-points) on 16 vCPUs (AMD EPYC).", "r²SCAN single point (12 atoms, 480 k-points): 20 s on 16 vCPUs (AMD EPYC).", "Together these used 17 vCPU-minutes."]}}